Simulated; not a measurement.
{"formula": "K3CrRh2Se6", "space_group": "C2/m", "property": "Bader charges", "method": {"name": "r²SCAN, with Bader's analysis of the density", "program": "our DFT code", "known_error": "In our tests on over 100 crystals, our DFT code's and VASP's mean charges of an element differed by 0.01 e in the median, and by about 0.3 e at most, in perchlorates, where our DFT code's match a calculation with all the electrons."}, "notes": ["A Bader charge is not an oxidation state: in a salt it's usually smaller, and in an alloy it also counts how the atoms share the space.", "Our own script averages the atoms' charges, and gives any maximum of the density on a bond between two like atoms of a non-metal or metalloid to those atoms.", "The remaining notes are on the crystal's structure and ground state.", "r²SCAN can choose the wrong magnetic order, or give one to a crystal that really has none."], "caution": "The crystal's structure or ground state is in some doubt; see the notes after the results.", "values": {"mean_charges_e": {"K": 0.78, "Cr": 1.26, "Rh": 0.39, "Se": -0.73}, "mean_basin_volumes_Å3": {"K": 20.8, "Cr": 11.2, "Rh": 16.2, "Se": 28.5}}, "structure": {"cell": {"a": 6.642, "b": 11.507, "c": 7.579, "beta": 107}, "sites": [["K", "2a", 0, 0, 0], ["K", "4g", 0, 0.3339, 0], ["Cr", "2d", 0, 0.5, 0.5], ["Rh", "4h", 0, 0.1667, 0.5], ["Se", "4i", 0.2211, 0, 0.6748], ["Se", "8j", 0.2269, 0.3314, 0.6749]], "relaxed_in": "r²SCAN", "starting_structure": "a calculated one from the Alexandria database"}, "ground_state": {"method": "r²SCAN", "program": "our DFT code", "energy_above_hull_meV_per_atom": 12, "magnetic_order": "antiferromagnetic"}, "notes_on_the_results": {"notes": ["The remaining notes are on the crystal's structure and ground state.", "Without a U, the gap in r²SCAN of a compound with moments on an open d shell can be several times too narrow."]}, "run_times": {"this_property": ["Our DFT code, r²SCAN single point with Bader charges (24 atoms, 90 k-points, spin-polarised): 1.8 min on 16 vCPUs (Intel Xeon)."]}}